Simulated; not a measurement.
{"formula": "BiMg2RhO6", "space_group": "R3", "property": "Bader charges", "method": {"name": "r²SCAN, with Bader's analysis of the density", "program": "our DFT code", "known_error": "In our tests on over 100 crystals, our DFT code's and VASP's mean charges of an element differed by 0.01 e in the median, and by about 0.3 e at most, in perchlorates, where our DFT code's match a calculation with all the electrons."}, "notes": ["A Bader charge is not an oxidation state: in a salt it's usually smaller, and in an alloy it also counts how the atoms share the space.", "Our own script averages the atoms' charges, and gives any maximum of the density on a bond between two like atoms of a non-metal or metalloid to those atoms.", "The values leave out spin–orbit coupling."], "caution": "The crystal's structure or ground state is in some doubt; see the notes after the results.", "structure": {"cell": {"a": 5.263, "c": 14.082}, "sites": [["Bi", "3a", 0, 0, 0], ["Mg", "3a", 0, 0, 0.207], ["Mg", "3a", 0, 0, 0.7147], ["Rh", "3a", 0, 0, 0.5099], ["O", "9b", 0.0085, 0.6958, 0.1076], ["O", "9b", 0.0519, 0.3679, 0.271]], "relaxed_in": "r²SCAN", "starting_structure": "a calculated one from the Alexandria database"}, "values": {"mean_charges_e": {"Bi": 2.34, "Mg": 1.75, "Rh": 1.5, "O": -1.23}, "mean_basin_volumes_Å3": {"Bi": 14.1, "Mg": 4.6, "Rh": 11.8, "O": 12.9}}, "ground_state": {"method": "r²SCAN", "program": "our DFT code", "energy_above_hull_meV_per_atom": 63, "magnetic_order": "none"}, "notes_on_the_results": {"notes": ["The remaining notes are on the crystal's structure and ground state.", "In r²SCAN, a gap as narrow as this crystal's is often half the real one, or less."]}, "run_times": {"this_property": ["Our DFT code, r²SCAN single point with Bader charges (10 atoms, 7×7×7 k-mesh): 14 s on 4 vCPUs (AMD EPYC)."]}}